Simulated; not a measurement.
{"formula": "V2NiCu", "space_group": "P4/mmm", "property": "electric field gradients and quadrupole couplings", "method": {"name": "r²SCAN", "program": "our DFT code", "known_error": "In our tests on 74 crystals, none a known magnet or with a U, 83 quadrupole couplings lay typically 10% from the measured ones, but small ones can be far off, and in four salts with nearly degenerate d orbitals Fe's Mössbauer splittings were mostly 1.6 to 3 times too large."}, "notes": ["The gradients are for atoms at rest. Vzz is the tensor's principal value of largest size. A coupling is the size of eQVzz/h, for the isotope's tabulated quadrupole moment Q (Stone, IAEA, INDC(NDS)-0833, 2021).", "The gradient at Ni is less sure than the known error says. In our repeats of gradients over 0.3 × 10²¹ V/m² that passed our other checks, our DFT code's and VASP's sizes differed by over a quarter at 17 of 48 sites of Ni and 12 of 44 of Ir, against 4% of all others.", "The gradients are those of the magnetic state, whose order, uneven filling of the orbitals or slight distortion can give a site a gradient or an asymmetry that the structure's symmetry forbids. Where it makes a site's atoms differ, the largest is given. An NQR line leaves out the hyperfine field of that order, which would split it.", "The remaining notes are on the crystal's structure and ground state.", "r²SCAN can give a metal moments that are too large, or that the real one lacks, and can choose the wrong order."], "caution": "Some of these results are doubtful; see the notes after them.", "values": {"sites": {"V": {"Vzz_1e21_V_per_m2": 1.73, "asymmetry": 0.0, "isotope": "51V", "quadrupole_coupling_size_MHz": 2.17, "highest_NQR_line_MHz": 0.465}, "Ni": {"Vzz_1e21_V_per_m2": 0.11, "asymmetry": 0.0, "isotope": "61Ni", "quadrupole_coupling_size_MHz": 0.417, "highest_NQR_line_MHz": 0.209}, "Cu": {"Vzz_1e21_V_per_m2": -2.06, "asymmetry": 0.0, "Vzz_axis": "along c", "isotope": "63Cu", "quadrupole_coupling_size_MHz": 11.0, "highest_NQR_line_MHz": 5.49}}}, "structure": {"cell": {"a": 2.531, "c": 7.558}, "sites": [["V", "2g", 0, 0, 0.2417], ["Ni", "1c", 0.5, 0.5, 0], ["Cu", "1d", 0.5, 0.5, 0.5]], "relaxed_in": "r²SCAN", "starting_structure": "a calculated one from the Alexandria database"}, "ground_state": {"method": "r²SCAN", "program": "our DFT code", "energy_above_hull_meV_per_atom": 95, "magnetic_order": "antiferromagnetic"}, "notes_on_the_results": {"notes": ["By Löwdin's projections, Cu's d orbitals hold 9.66 electrons, and dxy + dx²−y² − (dxz + dyz)/2 − dz² is +0.04, with z along the axis of Vzz. These counts move charge from anions to cations, so they compare only between sites with like neighbours, and to about 0.03 electron. A positive imbalance makes Vzz more positive, but uneven p orbitals, which aren't counted, often outweigh it.", "At V and Ni, a coarser mesh of k-points may change the gradient by up to a quarter, or by 0.04 × 10²¹ V/m² where it is small."]}, "run_times": {"this_property": ["Our DFT code, r²SCAN single point with electric field gradients, 2 runs (8 atoms, spin-polarised): 59 s (1,960 k-points) and 82 s (4,046 k-points) on 16 vCPUs (Intel Xeon).", "Our DFT code, r²SCAN single point (8 atoms, 2,028 k-points, spin-polarised): 75 s on 16 vCPUs (Intel Xeon).", "Together these used 58 vCPU-minutes."]}}